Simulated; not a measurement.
{"material": "amorphous Y₀.₈Si₀.₂O₁.₆ on monolayer MoSe₂", "family": "amorphous insulators on monolayer channels", "design": {"channel": "MoSe2", "host": "Y", "guest": "Si", "share": 0.2, "nitrogen": 0}, "what": "one periodic stack of amorphous Y₀.₈Si₀.₂O₁.₆ and monolayer MoSe₂, with two interfaces", "formula": "Mo12Y36H8O76Se24Si9", "method": "A stack is periodic, with one perfect trigonal prismatic sheet of 12 formula units between the two faces of a film of the insulator. The film was melted and quenched alone by the learned potential PET-MAD, with every mass set to 25 u, and four hydrogens on each face, which extra anions balance (two H₂O in an oxide). Restraints kept it within 21 Å, the anions apart, and each hydrogen on an anion near its face. That potential, with D3's dispersion, laid the sheet on the film and set the stack's height. Then r²SCAN+rVV10 relaxed its atoms for up to about eight steps at Γ, and r²SCAN at one other k-point lined up the sheet and the film's middle by the potentials at their atoms. The insulator's edges are medians over 6 cells of the glass alone, which PET-MAD quenched and r²SCAN relaxed. They are from PBE0 with 1/ε∞ of exact exchange, in one snapshot of PET-MAD's zero-point and 300 K vibrations. The sheet is cut from the 2H crystal, as r²SCAN+rVV10 relaxes that. Its edges are the free sheet's in HSE06, each moved as spin–orbit coupling moves r²SCAN's. The code is our DFT code, but for the crystal, the spin–orbit shifts and the glass's ε∞, which are VASP's.", "check_against_measurements": {"summary": "This method failed its check, against 20 barriers for holes by photoemission on MoS₂ and WS₂ of one or more layers. A change of insulator was 1.31 eV off (root mean square), where 0.5 was allowed and predicting no change gives 1.28. The values were 1.0 eV off, and the worst, one each of TiO₂ and ZnO, 2.5 eV. Three changes of channel on silica were 0.95 eV off, against 0.57. Six conduction edges by internal photoemission were from 0.4 eV too low to 1.4 eV too high. These figures are from before hydrogen was tethered to the anions in the melt. The channel's gap, which the barrier for electrons subtracts, is unchecked, as are the density, the permittivity and the bonds.", "properties": {}}, "caveats": ["The barriers rest on the dipoles of the film's faces, which the potential and the assumed amount of hydrogen set, and the standard errors leave that out. The potential feels no long-range field, and nothing keeps a film unpolarised. So a stack's barriers are for the film's middle, between faces whose own can differ by 2 eV. An insulator that is grown on a sheet may meet it quite differently, and its screening of the sheet's gap isn't included.", "A stack has a gap if r²SCAN gives it over 0.3 eV at its one k-point. The others are averaged in, and the mean is unsound if they are the majority.", "By our own rule, a cell is partly crystallised if its cations' strongest Bragg peak is over half a perfect crystal's. Glassy ones have 0.15 to 0.4 of it, and some lie between.", "The hybrid's gaps of these glasses can miss those of real films by about 2 eV either way. Silica's is 9.9 eV against a measured 8.9 (Afanas'ev and Stesmans, 2000).", "The quick quench leaves defects in some films, such as molecules of water, or silicon with under four anions."], "this_stack": {"electron_barrier_ev": 3.034, "hole_barrier_ev": 1.439, "r2scan_gap_at_one_k_point_ev": 1.984}, "mean_of_all_stacks": {"electron_barrier_ev": 2.972, "hole_barrier_ev": 1.5, "percent_with_a_gap": 100.0}, "partly_crystallised": false, "strongest_bragg_peak_of_the_cations": 0.304, "closest_pair_across_without_hydrogen": {"atoms": "Se–O", "angstrom": 2.97}, "hydrogens_on_no_anion": 0, "oxygens_with_two_or_more_hydrogens": 0, "silicons_with_under_four_anions": 0, "quench_ps": 14.7, "structure_from_learned_potential": {"lattice_angstrom": [[11.46, 0.0, 0.0], [-5.73, 9.924, 0.0], [0.0, 0.0, 24.304]], "sites_fractional": [["Mo", 0.1615, 0.659, 0.0781], ["Se", 0.8286, 0.3259, 0.0099], ["Se", 0.8284, 0.3271, 0.1462], ["Mo", 0.3279, 0.9937, 0.078], ["Se", 0.9964, 0.6599, 0.0098], ["Se", 0.9943, 0.6595, 0.1455], ["Mo", 0.1589, 0.1572, 0.0777], ["Se", 0.8292, 0.8283, 0.0108], ["Se", 0.8285, 0.8261, 0.1463], ["Mo", 0.3297, 0.4943, 0.0778], ["Se", 0.9927, 0.1587, 0.0104], ["Se", 0.9944, 0.1596, 0.1467], ["Mo", 0.4944, 0.8262, 0.0786], ["Se", 0.1624, 0.4929, 0.0094], ["Se", 0.1626, 0.4915, 0.1454], ["Mo", 0.4958, 0.3262, 0.0778], ["Se", 0.1619, 0.9929, 0.0092], ["Se", 0.1604, 0.9927, 0.146], ["Mo", 0.6615, 0.6605, 0.0781], ["Se", 0.3276, 0.3253, 0.0114], ["Se", 0.3265, 0.3243, 0.1446], ["Mo", 0.8281, 0.9936, 0.0789], ["Se", 0.4952, 0.6609, 0.0099], ["Se", 0.4957, 0.6606, 0.1462], ["Mo", 0.6614, 0.1608, 0.0784], ["Se", 0.3281, 0.8261, 0.0101], ["Se", 0.327, 0.8267, 0.1463], ["Mo", 0.8293, 0.493, 0.0776], ["Se", 0.4951, 0.1597, 0.0096], ["Se", 0.4943, 0.1607, 0.1461], ["Mo", 0.9958, 0.8266, 0.0778], ["Se", 0.662, 0.494, 0.0096], ["Se", 0.6622, 0.4935, 0.1458], ["Mo", 0.9943, 0.3256, 0.0781], ["Se", 0.6608, 0.9932, 0.0111], ["Se", 0.6613, 0.9936, 0.1464], ["O", 0.0018, 0.6427, 0.6199], ["O", 0.9102, 0.9533, 0.7954], ["O", 0.7434, 0.5038, 0.5274], ["O", 0.7058, 0.0025, 0.3713], ["O", 0.562, 0.4439, 0.4213], ["O", 0.5316, 0.7769, 0.4542], ["O", 0.0855, 0.472, 0.6229], ["Si", 0.0364, 0.3609, 0.7716], ["Si", 0.4707, 0.8921, 0.7949], ["O", 0.642, 0.9852, 0.796], ["Y", 0.735, 0.3296, 0.4895], ["O", 0.5247, 0.2695, 0.329], ["O", 0.5058, 0.1968, 0.7757], ["O", 0.3673, 0.4859, 0.4933], ["Y", 0.5266, 0.7678, 0.3619], ["O", 0.1902, 0.4389, 0.7468], ["Y", 0.6678, 0.7841, 0.8027], ["Y", 0.2055, 0.2503, 0.7277], ["O", 0.2352, 0.2317, 0.474], ["O", 0.3583, 0.4642, 0.8958], ["O", 0.1074, 0.4129, 0.341], ["Y", 0.7616, 0.8869, 0.5423], ["O", 0.0916, 0.3799, 0.4969], ["O", 0.0762, 0.5964, 0.5286], ["Y", 0.9316, 0.6962, 0.5336], ["O", 0.4539, 0.4777, 0.2572], ["O", 0.2743, 0.2673, 0.362], ["O", 0.4182, 0.9131, 0.3736], ["O", 0.1408, 0.9197, 0.5432], ["Y", 0.2173, 0.8239, 0.4233], ["Y", 0.5951, 0.5562, 0.4937], ["Y", 0.5209, 0.8116, 0.6503], ["O", 0.6836, 0.8111, 0.7105], ["Y", 0.0258, 0.2699, 0.5834], ["Si", 0.839, 0.0455, 0.4094], ["Y", 0.5597, 0.9899, 0.4529], ["O", 0.2481, 0.2862, 0.8175], ["O", 0.505, 0.0234, 0.2628], ["O", 0.9876, 0.0601, 0.5482], ["Y", 0.6832, 0.1405, 0.6029], ["O", 0.7045, 0.7217, 0.8859], ["Y", 0.0817, 0.0088, 0.476], ["Y", 0.3489, 0.9626, 0.5659], ["O", 0.3956, 0.286, 0.705], ["O", 0.1534, 0.1891, 0.9105], ["O", 0.4363, 0.894, 0.7307], ["Y", 0.4717, 0.3323, 0.6219], ["Y", 0.8749, 0.4236, 0.6638], ["O", 0.1734, 0.0426, 0.7698], ["Y", 0.4401, 0.0863, 0.6972], ["O", 0.018, 0.7826, 0.452], ["O", 0.7826, 0.7483, 0.4828], ["Y", 0.6305, 0.1589, 0.3309], ["O", 0.0163, 0.17, 0.2946], ["O", 0.7221, 0.9704, 0.6197], ["O", 0.2373, 0.0091, 0.2787], ["Y", 0.131, 0.0813, 0.3339], ["Y", 0.5906, 0.5001, 0.8794], ["O", 0.0038, 0.7829, 0.7937], ["O", 0.6088, 0.1903, 0.4196], ["O", 0.5433, 0.7281, 0.5705], ["O", 0.8549, 0.2901, 0.3147], ["O", 0.8452, 0.3001, 0.5546], ["O", 0.727, 0.4679, 0.8327], ["Y", 0.3741, 0.6822, 0.5133], ["O", 0.3074, 0.081, 0.6293], ["Si", 0.9764, 0.2612, 0.3308], ["O", 0.7898, 0.0377, 0.8815], ["Y", 0.8487, 0.7381, 0.3949], ["O", 0.7819, 0.0302, 0.4719], ["Si", 0.3185, 0.338, 0.5225], ["O", 0.9319, 0.4591, 0.4397], ["Y", 0.9934, 0.1454, 0.8509], ["O", 0.2772, 0.728, 0.5963], ["O", 0.9797, 0.2002, 0.7615], ["Y", 0.232, 0.4002, 0.4139], ["O", 0.4862, 0.9768, 0.6311], ["Si", 0.2908, 0.3036, 0.8828], ["O", 0.8677, 0.8007, 0.5941], ["O", 0.405, 0.731, 0.2855], ["Y", 0.3501, 0.1012, 0.83], ["O", 0.8079, 0.5601, 0.3445], ["O", 0.5608, 0.1159, 0.5279], ["Y", 0.2898, 0.5217, 0.282], ["Y", 0.9281, 0.572, 0.8001], ["O", 0.2001, 0.5986, 0.4394], ["Y", 0.298, 0.8408, 0.291], ["O", 0.8601, 0.2241, 0.6598], ["Y", 0.4231, 0.2245, 0.4089], ["O", 0.4174, 0.2744, 0.8878], ["O", 0.8143, 0.5474, 0.7198], ["O", 0.4611, 0.3389, 0.5299], ["O", 0.9338, 0.9729, 0.399], ["Si", 0.0175, 0.9147, 0.7658], ["Si", 0.0656, 0.4979, 0.4757], ["Y", 0.284, 0.5396, 0.8271], ["O", 0.4539, 0.7459, 0.8124], ["O", 0.9471, 0.4211, 0.7481], ["Y", 0.5965, 0.4179, 0.7482], ["O", 0.9735, 0.8959, 0.7004], ["O", 0.1199, 0.7438, 0.3464], ["O", 0.2559, 0.3209, 0.5828], ["O", 0.2256, 0.0249, 0.4097], ["Y", 0.8555, 0.0462, 0.6979], ["O", 0.1256, 0.596, 0.2636], ["O", 0.1508, 0.6345, 0.8317], ["O", 0.9525, 0.2033, 0.3954], ["O", 0.3908, 0.5455, 0.3604], ["Y", 0.0787, 0.9934, 0.6163], ["Y", 0.9766, 0.5296, 0.3424], ["Si", 0.1182, 0.6133, 0.5964], ["O", 0.3601, 0.8635, 0.4918], ["O", 0.0577, 0.1515, 0.6592], ["O", 0.5536, 0.5582, 0.7987], ["Y", 0.7832, 0.6984, 0.6712], ["O", 0.677, 0.7116, 0.3506], ["O", 0.3915, 0.9382, 0.8359], ["O", 0.0509, 0.3674, 0.8386], ["Y", 0.5814, 0.4914, 0.3323], ["O", 0.6234, 0.2689, 0.6558], ["O", 0.5945, 0.5196, 0.6606], ["H", 0.4482, 0.4181, 0.2282], ["H", 0.546, 0.9948, 0.2354], ["H", 0.0848, 0.5798, 0.2278], ["H", 0.3193, 0.0843, 0.2644], ["H", 0.6901, 0.0224, 0.8318], ["H", 0.2025, 0.732, 0.8329], ["H", 0.7584, 0.7846, 0.9141], ["H", 0.7477, 0.0328, 0.9163]]}, "structure_after_r2scan": {"lattice_angstrom": [[11.46, 0.0, 0.0], [-5.73, 9.924, 0.0], [0.0, 0.0, 24.304]], "sites_fractional": [["Mo", 0.1413, 0.6409, 0.0813], ["Se", 0.8077, 0.3071, 0.0124], ["Se", 0.808, 0.3085, 0.1495], ["Mo", 0.3078, 0.9759, 0.0812], ["Se", 0.976, 0.6415, 0.0123], ["Se", 0.9736, 0.6406, 0.1492], ["Mo", 0.1394, 0.1401, 0.0808], ["Se", 0.809, 0.8096, 0.0136], ["Se", 0.8086, 0.8083, 0.1497], ["Mo", 0.3099, 0.4756, 0.0811], ["Se", 0.9736, 0.1406, 0.0125], ["Se", 0.9742, 0.1412, 0.15], ["Mo", 0.4743, 0.8081, 0.0814], ["Se", 0.1422, 0.4744, 0.0125], ["Se", 0.1418, 0.4722, 0.1489], ["Mo", 0.475, 0.3077, 0.0811], ["Se", 0.1413, 0.9751, 0.0121], ["Se", 0.1402, 0.9746, 0.1495], ["Mo", 0.6409, 0.6422, 0.0813], ["Se", 0.3081, 0.3078, 0.014], ["Se", 0.3064, 0.3057, 0.1488], ["Mo", 0.8084, 0.9756, 0.0815], ["Se", 0.4748, 0.6427, 0.0125], ["Se", 0.4752, 0.6427, 0.1498], ["Mo", 0.6405, 0.1419, 0.0815], ["Se", 0.3077, 0.8083, 0.013], ["Se", 0.3076, 0.8093, 0.1497], ["Mo", 0.8086, 0.4748, 0.0804], ["Se", 0.4744, 0.1413, 0.0125], ["Se", 0.4743, 0.1424, 0.1499], ["Mo", 0.9754, 0.808, 0.081], ["Se", 0.641, 0.4757, 0.0124], ["Se", 0.6422, 0.4751, 0.1491], ["Mo", 0.9741, 0.3067, 0.0809], ["Se", 0.6408, 0.975, 0.0133], ["Se", 0.6418, 0.9751, 0.1494], ["O", 0.0066, 0.6493, 0.6183], ["O", 0.9107, 0.9558, 0.7945], ["O", 0.7483, 0.5098, 0.5249], ["O", 0.7134, 0.0103, 0.3698], ["O", 0.5661, 0.4486, 0.4187], ["O", 0.5393, 0.7832, 0.4534], ["O", 0.0894, 0.4773, 0.621], ["Si", 0.0424, 0.3652, 0.7702], ["Si", 0.4759, 0.8975, 0.7943], ["O", 0.6474, 0.9887, 0.796], ["Y", 0.7383, 0.3335, 0.4887], ["O", 0.5283, 0.2728, 0.3254], ["O", 0.5079, 0.2027, 0.7749], ["O", 0.3735, 0.4917, 0.4923], ["Y", 0.5371, 0.7754, 0.3612], ["O", 0.1967, 0.4418, 0.7456], ["Y", 0.6695, 0.7865, 0.8], ["Y", 0.2097, 0.2524, 0.7269], ["O", 0.2421, 0.2374, 0.4721], ["O", 0.3602, 0.4665, 0.8964], ["O", 0.1167, 0.4184, 0.3389], ["Y", 0.7665, 0.8922, 0.5408], ["O", 0.0981, 0.3866, 0.4957], ["O", 0.0804, 0.6024, 0.5267], ["Y", 0.9361, 0.702, 0.5321], ["O", 0.452, 0.4691, 0.2561], ["O", 0.2794, 0.2728, 0.36], ["O", 0.423, 0.9145, 0.3733], ["O", 0.1473, 0.9266, 0.5415], ["Y", 0.2224, 0.8299, 0.4229], ["Y", 0.6009, 0.5622, 0.4912], ["Y", 0.5277, 0.8167, 0.6493], ["O", 0.6874, 0.8136, 0.7087], ["Y", 0.0305, 0.2744, 0.5822], ["Si", 0.8464, 0.0532, 0.4083], ["Y", 0.5653, 0.9958, 0.4515], ["O", 0.2541, 0.2883, 0.8176], ["O", 0.5209, 0.0257, 0.2625], ["O", 0.9932, 0.0654, 0.5464], ["Y", 0.6888, 0.1459, 0.6021], ["O", 0.7002, 0.724, 0.8851], ["Y", 0.0872, 0.0148, 0.4749], ["Y", 0.3549, 0.9676, 0.565], ["O", 0.4002, 0.2905, 0.7035], ["O", 0.1535, 0.1931, 0.9109], ["O", 0.4437, 0.9008, 0.7299], ["Y", 0.4769, 0.3366, 0.6205], ["Y", 0.8804, 0.4284, 0.6624], ["O", 0.1747, 0.0464, 0.7694], ["Y", 0.4452, 0.0912, 0.6961], ["O", 0.0238, 0.7888, 0.4509], ["O", 0.7889, 0.754, 0.4808], ["Y", 0.6418, 0.169, 0.3294], ["O", 0.0214, 0.1726, 0.2934], ["O", 0.7292, 0.9765, 0.6184], ["O", 0.2638, 0.029, 0.2804], ["Y", 0.1386, 0.0855, 0.3326], ["Y", 0.5917, 0.5031, 0.8772], ["O", 0.0044, 0.7859, 0.7924], ["O", 0.6128, 0.1958, 0.4175], ["O", 0.5482, 0.735, 0.5691], ["O", 0.8648, 0.2983, 0.3131], ["O", 0.8503, 0.3079, 0.5541], ["O", 0.7303, 0.4744, 0.8307], ["Y", 0.3794, 0.6877, 0.5119], ["O", 0.3123, 0.0857, 0.6285], ["Si", 0.985, 0.2672, 0.3292], ["O", 0.7953, 0.0499, 0.8827], ["Y", 0.8581, 0.7441, 0.393], ["O", 0.7885, 0.038, 0.4705], ["Si", 0.3248, 0.343, 0.521], ["O", 0.9355, 0.4628, 0.4385], ["Y", 0.9964, 0.1495, 0.8498], ["O", 0.2813, 0.7334, 0.5942], ["O", 0.9848, 0.2042, 0.7602], ["Y", 0.2377, 0.4056, 0.413], ["O", 0.4923, 0.982, 0.63], ["Si", 0.293, 0.306, 0.8834], ["O", 0.8727, 0.8071, 0.5925], ["O", 0.4199, 0.7418, 0.2836], ["Y", 0.3531, 0.1065, 0.8291], ["O", 0.8154, 0.5637, 0.3436], ["O", 0.5668, 0.1213, 0.5266], ["Y", 0.3008, 0.5312, 0.2821], ["Y", 0.933, 0.5761, 0.7986], ["O", 0.2026, 0.6034, 0.4368], ["Y", 0.309, 0.8503, 0.292], ["O", 0.8647, 0.2289, 0.659], ["Y", 0.4286, 0.2297, 0.4064], ["O", 0.4195, 0.2766, 0.8891], ["O", 0.8197, 0.5519, 0.7184], ["O", 0.468, 0.3452, 0.5283], ["O", 0.9393, 0.9789, 0.398], ["Si", 0.0191, 0.9187, 0.7649], ["Si", 0.07, 0.5032, 0.4743], ["Y", 0.2907, 0.5431, 0.8257], ["O", 0.4576, 0.7505, 0.8114], ["O", 0.9536, 0.4259, 0.7466], ["Y", 0.6012, 0.4222, 0.7462], ["O", 0.9767, 0.9023, 0.6992], ["O", 0.1232, 0.7549, 0.3451], ["O", 0.2599, 0.323, 0.581], ["O", 0.2322, 0.031, 0.4085], ["Y", 0.8609, 0.0505, 0.6964], ["O", 0.1414, 0.6085, 0.2644], ["O", 0.157, 0.6382, 0.8288], ["O", 0.9609, 0.2109, 0.3941], ["O", 0.3978, 0.5544, 0.3602], ["Y", 0.0842, 0.9997, 0.6147], ["Y", 0.9874, 0.5376, 0.3425], ["Si", 0.1222, 0.619, 0.5945], ["O", 0.3668, 0.8692, 0.4905], ["O", 0.063, 0.1574, 0.6577], ["O", 0.5522, 0.5598, 0.797], ["Y", 0.7899, 0.7028, 0.6695], ["O", 0.686, 0.7171, 0.3479], ["O", 0.3963, 0.9442, 0.8348], ["O", 0.0575, 0.3713, 0.8372], ["Y", 0.5914, 0.4979, 0.3308], ["O", 0.6274, 0.2733, 0.6549], ["O", 0.6006, 0.5239, 0.6595], ["H", 0.4218, 0.3784, 0.2439], ["H", 0.5575, 0.9721, 0.2482], ["H", 0.1003, 0.5967, 0.2288], ["H", 0.3526, 0.1086, 0.2764], ["H", 0.6954, 0.0273, 0.8318], ["H", 0.2093, 0.7357, 0.8304], ["H", 0.7528, 0.7927, 0.9116], ["H", 0.7487, 0.0487, 0.9157]]}, "definitions": "The barrier for holes is the channel's valence edge less the insulator's, and that for electrons is the insulator's conduction edge less the channel's. By our own rule, the glass's valence edge passes over one filled level for every 20 anions, which in oxides usually puts it 0.2 to 0.7 eV under the highest, and with nitrogen can put it further. Its conduction edge passes over up to as many empty levels that are spread over fewer than ten atoms.", "run_times": ["r²SCAN and HSE06 on the channel in our DFT code, 2 runs (3 to 12 atoms): 10 to 58 s each on 16 vCPUs (AMD EPYC).", "melt, quench and vibrations of the glass with PET-MAD, 6 runs (104 atoms): 2,905 to 3,006 s each on 4 vCPUs (AMD EPYC).", "r²SCAN relaxation of the glass in our DFT code, 6 runs (104 atoms): 149 to 583 s each on 16 vCPUs (AMD EPYC, Intel Xeon).", "levels of the glass in our DFT code, once with HSE06 and twice with dielectric-dependent PBE0, 6 runs (104 atoms): 224 to 432 s each on 16 vCPUs (AMD EPYC, Intel Xeon).", "melt and quench of the film with PET-MAD, 16 runs (129 atoms): 1,687 to 2,812 s each on 4 vCPUs (AMD EPYC).", "relaxation of the sheet on the film with PET-MAD and D3, 16 runs (165 atoms): 258 to 658 s each on 4 vCPUs (AMD EPYC, Intel Xeon).", "r²SCAN+rVV10 relaxation of the stack in our DFT code, 16 runs (165 atoms): 58 to 245 s each on 16 vCPUs (AMD EPYC, Intel Xeon)."]}